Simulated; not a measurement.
{"step": "a step that breaks Hf140–H290 and H290–H291 and forms O106–H291 and Si160–H290, which the search gave in place of Si–O + H₂ → Si–H + H–O", "site": "one of the stack's own Si–O bonds", "place": "1.7 Å into the amorphous SiO₂ from interface 1, the upper (001) face of Si₀.₇₅Ge₀.₂₅ under SiO₂", "stack": "HfO₂/SiO₂ on Si₀.₇₅Ge₀.₂₅(001)", "model": "The clean cell has 289 atoms and is 10.9 × 10.9 Å in the plane. It repeats 16 Å of Si₀.₇₅Ge₀.₂₅, 6 Å of amorphous SiO₂, 10 Å of amorphous HfO₂ and 6 Å of amorphous SiO₂, with no vacuum. The cell is a periodic stack of 16 Å of Si₀.₇₅Ge₀.₂₅(001), at Si's r²SCAN lattice in the plane, and 10 Å of amorphous HfO₂, of about 9.5 g/cm³, with 6 Å of amorphous SiO₂ between them on each side. The alloy is ordered, and its outermost plane on each face is all Si. The channel's two faces have 24 Si–O and 4 Si–H bonds, and 2 Si–Si between their own atoms. The film has just enough oxygen to close every shell. The learned potentials NEP89 and PET-MAD melted the film and cooled it over about 160 ps, with restraints that kept the faces' chosen bonds, the layers and a small dipole, and kept it from crystallising. It was chosen from several such quenches for a clean gap and a weak field in the channel, in r²SCAN, as HfO₂/SiO₂ on Si(001), whose elements were then changed. r²SCAN made and undid 12 defects in it, to let it settle, and relaxed its atoms and its period. A real interface has many local structures, and this is only one model.", "method": "Plane-wave PAW DFT in our DFT code, with waves that fade out about a cutoff of 510 eV and end at 561, the one k-point (¼, ¼, ¼) and 0.01 eV of Gaussian smearing. A model of springs sketched routes for this step, with its possible partners and the sides from which they meet. PET-MAD and another learned potential followed those, and proposed 2 routes. The meta-GGA r²SCAN took a single point at each one's top, and relaxed the ends of each, with all atoms free in a fixed lattice. It ran a climbing-image nudged elastic band of five inner images on 2 of them, and the one with about the lowest top is given, with a preference for the named bonds and for low ends. The screened hybrid HSE06 then relaxed that route's ends and band again. The values in the double range-separated hybrid HISS are single points on HSE06's structures. The values in r²SCAN+rVV10 and the GGA RPBE are single points on r²SCAN's structures. The periodic images of each stage's fitted dipole are removed by this study's own model of layered dielectrics. Every functional's start, top and end were solved with a search for lower electronic states. This is one step at one site of one model, and another mechanism can be lower. The energies have no vibrations, tunnelling or temperature.", "known_errors": "Against 10 measured activation energies of H₂'s reaction with dangling bonds and of the H's loss, with zero-point terms, HSE06 was 0.35 eV off on average (16% of their size). That missed our marks, but beat predicting no change between like cases. The others' mean misses were: HISS 0.36 eV (17%), r²SCAN 0.39 eV (18%). At the Si and Ge of a channel, its barriers counted from H₂ in the gas were on average 0.33 eV too low (21%), and its energies to free an H atom 0.48 eV too high (18%). Some of the measured barriers count from H₂ dissolved in the oxide, which could move that first error by 0.1 eV (6%) either way. Those are all in Si, SiGe, SiC or SiO₂, and no other material's, passivant's or step's energy was checked. In 162 cases drawn at random, a wider search from another seed found a top over 0.1 eV lower in r²SCAN for 11, by up to 1.05 eV (65% of its barrier). In 124 cases, VASP's r²SCAN barrier on the same structures differed by 0.01 eV on average (0.9%).", "notes": ["The path was begun for the named step, so a more direct one between these ends can be much lower.", "In HSE06 and r²SCAN the step between the relaxed ends differs from its name, as O106–Si160 is bonded at both ends."], "conventions": "The reaction energy is the end's less the start's. Each is this route's own local minimum, with the reactants or the products side by side, and their lowest form can lie well under it. Atoms keep their numbers in the clean stack, but for added ones and the site's own H, which follow those, and z runs across the layers. Each near atom is given in one periodic image, so a bond may cross the cell's edge. An IAO charge is an atom's charge in our DFT code's intrinsic atomic orbitals.", "bonds_in_HSE06": {"broken": ["Hf140–H290", "H290–H291"], "formed": ["O106–H291", "Si160–H290"]}, "barrier_eV": {"HSE06": 2.92, "HISS": 3.09, "r²SCAN": 2.98, "r²SCAN+rVV10": 2.97, "RPBE": 2.89}, "reverse_barrier_eV": {"HSE06": 0.97, "HISS": 1.07, "r²SCAN": 0.95, "r²SCAN+rVV10": 0.96, "RPBE": 0.88}, "reaction_energy_eV": {"HSE06": 1.94, "HISS": 2.02, "r²SCAN": 2.02, "r²SCAN+rVV10": 2.01, "RPBE": 2.01}, "eV over the neutral site alone and H₂ in the gas": {"start": {"HSE06": -0.2, "HISS": -0.24, "r²SCAN": -0.26, "r²SCAN+rVV10": -0.35, "RPBE": 0.0}, "top": {"HSE06": 2.71, "HISS": 2.84, "r²SCAN": 2.72, "r²SCAN+rVV10": 2.62, "RPBE": 2.89}, "end": {"HSE06": 1.74, "HISS": 1.77, "r²SCAN": 1.77, "r²SCAN+rVV10": 1.66, "RPBE": 2.01}}, "agreement_of_the_functionals": {"spread_of_the_barrier": "0.20 eV, or 7% of HSE06's barrier", "all_give_the_reaction_energy_one_sign": true}, "paths": {"HSE06": {"distance_along_it_angstrom": [0.0, 1.52, 3.47, 5.11, 6.64, 8.01, 9.61], "uncorrected_energy_eV": [0.0, 0.13, 0.44, 2.92, 2.29, 2.03, 1.96], "lengths_angstrom": {"O106–Si160": [1.61, 1.61, 1.61, 1.81, 1.99, 1.93, 1.99], "O106–H291": [3.52, 3.42, 2.23, 1.1, 0.96, 0.99, 0.99], "Hf140–H290": [2.36, 2.98, 3.85, 4.24, 4.12, 4.18, 4.56], "Si160–H290": [3.98, 3.52, 2.77, 1.68, 1.49, 1.48, 1.48], "H290–H291": [0.76, 0.75, 0.74, 1.17, 2.3, 3.04, 2.86]}}, "r²SCAN": {"distance_along_it_angstrom": [0.0, 0.11, 1.53, 3.42, 5.26, 7.23, 9.32], "uncorrected_energy_eV": [0.0, 0.0, 0.12, 0.4, 2.98, 2.28, 2.04], "lengths_angstrom": {"O106–Si160": [1.61, 1.61, 1.61, 1.61, 1.82, 1.99, 2.0], "O106–H291": [3.5, 3.46, 3.61, 2.39, 1.09, 0.97, 0.99], "Hf140–H290": [2.35, 2.34, 2.69, 3.72, 4.21, 4.19, 4.58], "Si160–H290": [3.96, 3.94, 3.37, 2.78, 1.67, 1.48, 1.48], "H290–H291": [0.76, 0.76, 0.75, 0.74, 1.19, 2.68, 2.86]}}}, "hydrogen's_vibrations_in_r²SCAN": {"moving_atoms_with_all_others_held": ["H290", "H291"], "harmonic_modes_per_cm": {"start": [187, 231, 345, 531, 900, 4203], "top": ["723i", 689, 1108, 1222, 1619, 2155], "end": [666, 755, 1136, 1199, 2171, 2997], "H₂ in the gas": [4437]}, "zero_point_energy_to_add_eV": {"barrier": {"H": 0.025, "D": 0.017}, "top_over_H₂_in_the_gas": {"H": 0.15, "D": 0.1}, "reverse_barrier": {"H": -0.132, "D": -0.093}, "reaction_energy": {"H": 0.157, "D": 0.111}}}, "rates": {"about": "Estimates as (kT/h) exp(−barrier/kT), with any zero-point term above, and with no entropy or tunnelling. They are for atoms that already lie as at that end, so the supply of a reactant isn't in them. A barrier under 0.15 eV has none, nor has a path with no top between its ends, or an end that is held or that lies over a dip. The isotope ratio is from the harmonic partition functions of the modes above. An error of 0.1 eV is a factor of 18 at 125 °C, and of 6 at 400 °C.", "forward at 125 °C": {"log10_per_second": {"HSE06": -24.4, "HISS": -26.5, "r²SCAN": -25.1, "r²SCAN+rVV10": -25.0, "RPBE": -24.0}, "spread_in_decades": 2.5, "rate_over_that_with_D_for_every_moving_H": 1.6}, "forward at 400 °C": {"log10_per_second": {"HSE06": -8.9, "HISS": -10.2, "r²SCAN": -9.4, "r²SCAN+rVV10": -9.3, "RPBE": -8.7}, "spread_in_decades": 1.5, "rate_over_that_with_D_for_every_moving_H": 1.8}, "reverse at 125 °C": {"log10_per_second": {"HSE06": 2.3, "HISS": 1.0, "r²SCAN": 2.6, "r²SCAN+rVV10": 2.4, "RPBE": 3.5}, "spread_in_decades": 2.5, "rate_over_that_with_D_for_every_moving_H": 3.3}, "reverse at 400 °C": {"log10_per_second": {"HSE06": 6.9, "HISS": 6.1, "r²SCAN": 7.0, "r²SCAN+rVV10": 6.9, "RPBE": 7.5}, "spread_in_decades": 1.4, "rate_over_that_with_D_for_every_moving_H": 2.2}}, "electrons_in_HSE06": {"gap of Si₀.₇₅Ge₀.₂₅, eV": 0.91, "start": {"iao_charges": {"H290": 0.05, "H291": 0.04, "O106": -0.9, "Si160": 1.83}}, "top": {"iao_charges": {"H290": -0.27, "H291": 0.34, "O106": -0.79, "Si160": 1.68}, "localised orbitals over the valence edge of Si₀.₇₅Ge₀.₂₅": [{"eV": -2.75, "spin": "both", "filling": 1.0, "largest_shares": {"H290": 0.17, "O106": 0.06, "O169": 0.05, "O236": 0.04}}]}, "end": {"iao_charges": {"H290": -0.21, "H291": 0.39, "O106": -0.79, "Si160": 1.55}}}, "ends_in_HSE06": {"start": [{"atom": "H290", "bonds_angstrom": {"H291": 0.758, "Hf140": 2.36}, "bond_angles_degrees": [83.3]}, {"atom": "H291", "bonds_angstrom": {"H290": 0.758}}, {"atom": "O106", "bonds_angstrom": {"Si160": 1.607, "Si95": 1.632}, "bond_angles_degrees": [144.1]}, {"atom": "Si160", "bonds_angstrom": {"O106": 1.607, "O220": 1.612, "O169": 1.62, "O236": 1.63}, "bond_angles_degrees": [102.2, 105.7, 106.7, 106.8, 114.1, 121.6]}], "end": [{"atom": "H290", "bonds_angstrom": {"Si160": 1.475}}, {"atom": "H291", "bonds_angstrom": {"O106": 0.99}}, {"atom": "O106", "bonds_angstrom": {"H291": 0.99, "Si95": 1.677, "Si160": 1.992}, "bond_angles_degrees": [108.2, 120.3, 122.6]}, {"atom": "Si160", "bonds_angstrom": {"H290": 1.475, "O169": 1.644, "O220": 1.667, "O236": 1.672, "O106": 1.992}}]}, "near_atoms_in_HSE06_angstrom": {"start": {"H291": [0.42, 1.66, 2.32], "O106": [0.55, -0.7, -0.29], "H290": [0.5, 2.37, 2.09], "Si160": [0.74, -1.48, 1.11], "Si95": [1.26, -0.35, -1.71], "O236": [-0.75, -1.9, 1.62], "O99": [2.48, 0.64, -1.28], "O169": [1.36, -0.57, 2.29], "O220": [1.89, -2.58, 0.87], "Si84": [-0.34, 0.8, -2.98], "O101": [-1.53, -2.81, -0.59], "O103": [-2.1, 2.55, -0.34], "Si119": [-2.0, -2.73, 0.96], "O272": [-3.51, -2.12, 1.08], "Si282": [1.79, -0.94, 3.81], "Si85": [2.4, -2.01, -3.01], "Si90": [-1.94, -3.61, -1.94], "Si251": [3.29, -3.39, 0.98], "H104": [0.71, 4.73, -0.37], "O143": [-1.34, -0.35, 4.68], "Ge81": [-3.02, -2.04, -3.29], "O120": [-1.91, -4.2, 1.59], "O139": [1.76, 0.54, 4.5], "O127": [0.68, -1.96, 4.44], "Hf140": [1.39, 2.68, 4.26], "O105": [3.6, -3.92, -0.51], "O173": [-0.43, 2.12, 4.96], "O201": [2.09, 4.0, 2.98], "Si82": [-0.3, -4.78, -3.09]}, "top, those over 0.1 Å from the start": {"H291": [0.0, 0.0, 0.0], "O106": [0.4, -0.84, -0.58], "H290": [0.0, 0.28, 1.14], "Si160": [0.67, -1.27, 1.16], "Si95": [1.29, -0.4, -1.93], "O169": [1.56, -0.7, 2.4], "O220": [1.84, -2.38, 0.72], "Si282": [1.83, -0.97, 3.94], "Si85": [2.45, -2.06, -3.1], "Si251": [3.16, -3.27, 0.97]}, "end, those over 0.1 Å from the start": {"H291": [-0.25, -2.01, -0.93], "O106": [0.61, -1.53, -0.81], "H290": [0.63, 0.3, 0.52], "Si160": [0.79, -1.04, 1.11], "Si95": [1.27, -0.56, -2.0], "O236": [-0.69, -1.74, 1.45], "O99": [2.4, 0.41, -1.3], "O169": [1.2, -0.41, 2.57], "O220": [2.14, -2.02, 1.04], "Si119": [-1.93, -2.65, 0.96], "Si282": [1.8, -0.89, 3.96], "Si85": [2.48, -2.08, -3.26], "Si251": [3.27, -3.16, 1.05], "O120": [-1.84, -4.11, 1.62], "O139": [1.84, 0.6, 4.67], "O127": [0.75, -1.96, 4.61], "Hf140": [1.46, 2.75, 4.28], "O105": [3.42, -3.74, -0.47]}}, "other_routes_in_r²SCAN": ["It came to the given one's energies again."], "run_times": ["r²SCAN relaxation in our DFT code (289 atoms): 197 s on 16 vCPUs (AMD EPYC).", "r²SCAN single point with a search for lower states in our DFT code, 4 runs (289 to 291 atoms): 242 to 658 s each on 32 vCPUs (AMD EPYC, Intel Xeon).", "sketches of the reaction's routes from a model of springs: 4 s on 2 vCPUs (AMD EPYC).", "searches for saddles and their ends with a learned potential, and not DFT (291 atoms): 30 s on one shared H100.", "r²SCAN single point in our DFT code, 2 runs (291 atoms): 117 to 200 s each on 16 vCPUs (Intel Xeon).", "r²SCAN relaxation of a reaction's end in our DFT code, 4 runs (291 atoms): 232 to 357 s each on 16 vCPUs (AMD EPYC).", "search of the reaction's routes with the learned potential PET-MAD (291 atoms): 602 s on 16 vCPUs (Intel Xeon).", "r²SCAN elastic band in our DFT code, 2 runs (291 atoms): 1,101 to 3,126 s each on 32 vCPUs (AMD EPYC, Intel Xeon).", "HSE06 relaxation in our DFT code (289 atoms): 642 s on 32 vCPUs (AMD EPYC).", "HSE06 single point with a search for lower states in our DFT code (289 atoms): 87 s on one H200.", "HSE06 relaxation of a reaction's end in our DFT code (291 atoms): 802 s on 32 vCPUs (Intel Xeon).", "HSE06 relaxation of a reaction's end in our DFT code (291 atoms): 24 s on one H100.", "HSE06 elastic band in our DFT code (291 atoms): 295 s on one H100.", "HSE06 single point with a search for lower states in our DFT code, 3 runs (291 atoms): 80 to 81 s each on one H100.", "HISS single point with a search for lower states in our DFT code, 4 runs (289 to 291 atoms): 98 to 105 s each on one H100.", "RPBE single point with a search for lower states in our DFT code, 4 runs (289 to 291 atoms): 91 to 186 s each on 32 vCPUs (AMD EPYC, Intel Xeon).", "r²SCAN+rVV10 single point with a search for lower states in our DFT code, 4 runs (289 to 291 atoms): 119 to 262 s each on 32 vCPUs (AMD EPYC, Intel Xeon).", "r²SCAN displacements of hydrogen in our DFT code, 3 runs (291 atoms): 687 to 1,645 s each on 16 vCPUs (AMD EPYC, Intel Xeon)."]}